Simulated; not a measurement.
{"formula": "FePO4·2H2O", "space_group": "P2_1/c", "property": "electronic permittivity and Born charges", "method": {"name": "HSE06 perturbation theory, with the ions held, on the structure from r²SCAN+U (U = 2.5 eV on Fe), in its magnetic order", "program": "dft", "known_error": "In our tests of HSE06 on 15 magnetic insulators, beside four in which it gave no value or didn't finish, the electronic permittivity was typically 6% from the measured one, and no crystal's mean error was much over 10%, except in two compounds of Eu, whose values were 20 and 51% too high, but no tested crystal was molecular or hydrogen-bonded."}, "notes": ["The indices and the reflectance, at normal incidence, hold well below the gap and above the vibrations, and the polarisability is by Clausius and Mossotti's relation. A single permittivity is a mean over directions, and the single index and the reflectance follow from the mean electronic permittivity. The principal indices are listed lowest first, and the birefringence is their spread.", "Tensors have x along a and y in the plane of a and b, and a Born tensor is that of the atom at its site's listed position, with a row for each direction of the field. An element's sites are numbered in the structure's order.", "The structure's stability wasn't tested in HSE06.", "The remaining notes are on the crystal's structure and ground state.", "In our tests on oxides, the gap in r²SCAN with a U missed measured ones by 0.5 eV on average, and was about as often too wide as too narrow.", "r²SCAN+U can choose the wrong magnetic order, or give one to a crystal that really has none."], "caution": "The crystal's structure or ground state is in some doubt; see the notes after the results.", "structure": {"cell": {"a": 5.26, "b": 10.019, "c": 9.917, "beta": 119.45}, "sites": [["Fe", "4e", 0.1245, 0.1749, 0.2097], ["H", "4e", 0.0898, 0.0372, 0.7471], ["H", "4e", 0.3483, 0.1567, 0.519], ["H", "4e", 0.3618, 0.5582, 0.2958], ["H", "4e", 0.4072, 0.6846, 0.0239], ["P", "4e", 0.2625, 0.6432, 0.673], ["O", "4e", 0.0591, 0.6721, 0.7402], ["O", "4e", 0.1438, 0.7081, 0.5124], ["O", "4e", 0.1488, 0.5575, 0.2506], ["O", "4e", 0.2869, 0.0093, 0.1632], ["O", "4e", 0.4036, 0.1398, 0.4399], ["O", "4e", 0.4342, 0.2038, 0.7181]], "relaxed_in": "r²SCAN+U (U = 2.5 eV on Fe)", "starting_structure": "a measured one from the Crystallography Open Database"}, "values": {"electronic_permittivity": 2.89, "refractive_index": 1.7, "principal_refractive_indices": [1.671, 1.716, 1.716], "birefringence": 0.045, "reflectance_below_the_gap": 0.067, "electronic_polarisability_Å3_per_formula_unit": 10.5, "electronic_permittivity_tensor": [[2.94, 0, 0.03], [0, 2.94, 0], [0.03, 0, 2.8]], "born_charges_e": [{"site": "Fe", "mean": 3.78, "tensor": [[3.74, -0.16, -0.03], [-0.15, 3.89, 0.42], [0.21, 0.22, 3.7]]}, {"site": "H1", "mean": 0.7, "tensor": [[0.51, -0.35, -0.04], [-0.55, 1.3, -0.01], [-0.01, -0.02, 0.29]]}, {"site": "H2", "mean": 0.6, "tensor": [[0.48, -0.08, -0.21], [-0.08, 0.36, 0.06], [-0.39, 0.1, 0.95]]}, {"site": "H3", "mean": 0.67, "tensor": [[1.29, -0.08, 0.28], [-0.23, 0.36, -0.09], [0.09, -0.03, 0.35]]}, {"site": "H4", "mean": 0.64, "tensor": [[0.94, -0.43, 0.07], [-0.42, 0.59, -0.02], [0.23, -0.08, 0.39]]}, {"site": "P", "mean": 4.11, "tensor": [[4.03, 0.3, 0.23], [-0.15, 4.17, 0.67], [-0.17, -0.38, 4.11]]}, {"site": "O1", "mean": -2.01, "tensor": [[-2.67, 0.62, 0.59], [0.56, -2.04, -0.38], [0.61, -0.27, -1.32]]}, {"site": "O2", "mean": -1.99, "tensor": [[-1.32, -0.32, -0.11], [-0.23, -1.35, 0.19], [-0.12, 0.35, -3.3]]}, {"site": "O3", "mean": -1.29, "tensor": [[-1.69, 0.05, -0.06], [0.18, -1.48, -0.02], [0.02, -0.05, -0.68]]}, {"site": "O4", "mean": -2.0, "tensor": [[-1.66, 0.21, -0.04], [0.2, -3.27, -0.06], [0.03, -0.21, -1.07]]}, {"site": "O5", "mean": -1.17, "tensor": [[-1.11, -0.13, -0.08], [-0.16, -0.8, -0.06], [0.03, 0.04, -1.61]]}, {"site": "O6", "mean": -2.03, "tensor": [[-2.53, 0.98, -0.61], [0.91, -1.74, 0.49], [-0.54, 0.31, -1.82]]}]}, "measured": ["Measured: refractive index 1.72 (phosphosiderite, at 589 nm, mean index).", "Measured: refractive index 1.725 (phosphosiderite, at 589 nm, single listed value).", "Measured: size of the birefringence 0.046 (phosphosiderite, at 589 nm)."], "ground_state": {"method": "r²SCAN+U", "program": "dft", "energy_above_hull_meV_per_atom": 0, "magnetic_order": "antiferromagnetic"}, "notes_on_the_results": {"notes": ["The remaining notes are on the crystal's structure and ground state.", "The crystal's relaxation moved far from the starting structure."]}, "run_times": {"this_property": ["HSE06 single point (48 atoms, 12 k-points, spin-polarised): 80 s on 16 vCPUs (Intel Xeon).", "HSE06 DFPT permittivity and Born charges with their ground state (48 atoms, 12 k-points, further k-points of its own for the field's response, spin-polarised): 34 min on 32 vCPUs (Intel Xeon).", "Together these used 19 vCPU-hours."]}}